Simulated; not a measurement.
{"formula": "Cs2NaGdF6", "space_group": "Fm-3m", "property": "band gap", "method": {"name": "HSE06, without phonons or spin–orbit coupling", "program": "dft", "known_error": "In our tests on 19 halides to which it gave over 6 eV, HSE06 was 2 eV narrower than the measured gap on average."}, "notes": ["HSE06 with spin–orbit coupling isn't set up here for magnets.", "The remaining notes are on the crystal's structure and ground state.", "r²SCAN can choose the wrong magnetic order, or give one to a crystal that really has none."], "caution": "The crystal's structure or ground state is in some doubt; see the notes after the results.", "structure": {"cell": {"a": 9.088}, "sites": [["Cs", "8c", 0.25, 0.25, 0.25], ["Na", "4a", 0, 0, 0], ["Gd", "4b", 0.5, 0.5, 0.5], ["F", "24e", 0.2559, 0, 0]], "relaxed_in": "r²SCAN", "starting_structure": "a calculated one from the Open Quantum Materials Database"}, "values": {"band_gap_eV": 8.83, "gap_type": "direct", "valence_top_at": "Γ", "conduction_bottom_at": "Γ", "least_direct_gap_eV": 8.83, "band_gap_with_spin_orbit_eV": null}, "ground_state": {"method": "r²SCAN", "program": "dft", "energy_above_hull_meV_per_atom": 0, "band_gap_eV": 6.27, "magnetic_order": "ferromagnetic", "kind_of_order_is_decided_in_this_method": false}, "notes_on_the_results": {"notes": ["Both edges belong to the majority spin.", "The remaining notes are on the crystal's structure and ground state.", "The magnetic order is undecided, since the lowest states are too close to rank with confidence."]}, "run_times": {"this_property": ["HSE06 single point with band energies (10 atoms, 3×3×3 k-mesh, bands at 4 k-points, spin-polarised): 13 s on 16 vCPUs (Intel Xeon)."]}}